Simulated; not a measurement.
{"formula": "CdS", "space_group": "I4/m", "property": "spin–orbit splittings at the band edges", "method": {"name": "r²SCAN with spin–orbit coupling", "program": "dft", "known_error": "In our tests on 11 semiconductors with no atom heavier than tellurium, r²SCAN's split-off energies were typically 5% under the measured ones (in Carrier and Wei, arXiv:cond-mat/0403409), while its gaps are usually too narrow, and its spin splittings have had only one test against measurement (Sakano et al., arXiv:1205.3005)."}, "notes": ["The bands, and so the gap, were made self-consistent with spin–orbit coupling, with no atom moved.", "The crystal has an inversion, which with time reversal keeps every level twofold, so no band's spins are split.", "The remaining notes are on the crystal's structure and ground state.", "The gap in r²SCAN+rVV10 is typically 20 to 30% too narrow, by our tests."], "caution": "The crystal's structure or ground state is in some doubt; see the notes after the results.", "values": {"r²SCAN_gap_without_the_coupling_eV": 1.76, "r²SCAN_gap_with_the_coupling_eV": 1.76, "valence_top_at": "Γ", "conduction_bottom_at": "Γ", "valence_spin_splitting_meV": 0, "valence_spin_splitting_coefficient_α_eV_Å": 0, "conduction_spin_splitting_meV": 0, "conduction_spin_splitting_coefficient_α_eV_Å": 0}, "measured": ["Measured on CdS (phase not stated): band gap 2.4 eV (direct, bulk).", "Measured on CdS (phase not stated): band gap 2.42 eV (direct, bulk)."], "structure": {"cell": {"a": 10.696, "c": 4.172}, "sites": [["Cd", "8h", 0.1202, 0.2965, 0], ["S", "8h", 0.1102, 0.72, 0]], "relaxed_in": "r²SCAN+rVV10", "starting_structure": "a calculated one from the Alexandria database"}, "ground_state": {"method": "r²SCAN+rVV10", "program": "dft", "energy_above_hull_meV_per_atom": 136, "magnetic_order": "none"}, "notes_on_the_results": {"notes": ["Without the coupling, neither edge is a threefold level that lies clear of the other bands, so no split-off energy is given.", "The remaining notes are on the crystal's structure and ground state.", "The crystal lies 136 meV per atom above another structure of this formula, a measured one (COD 1011054) in space group P6_3mc."]}, "run_times": {"this_property": ["r²SCAN single point, 2 runs (8 atoms): 5 s (48 k-points) and 8 s (160 k-points) on 4 vCPUs (AMD EPYC).", "r²SCAN single point with band energies, 2 runs (8 atoms, 48 k-points): 5 s (bands at 3 k-points) and 9 s (bands at 61 k-points) on 4 vCPUs (AMD EPYC).", "r²SCAN+SOC single point with band energies (8 atoms, 48 k-points, with a search for the band edges over many further k-points): 7 s on 16 vCPUs (AMD EPYC).", "Together these used 3.7 vCPU-minutes."]}}